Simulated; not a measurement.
{"material": "amorphous SiO₂/largely crystalline HfO₂ with an oxide layer of 50% Al and 50% Dy, at 3.6×10¹⁴ cations/cm²", "family": "thinner and thicker dipole layers between amorphous silica and largely crystalline hafnia", "design": {"dopant": "Al", "codopant": "Dy", "share": 50, "cations": 4}, "added_cations_1e14_per_cm2": {"Al": 1.81, "Dy": 1.81}, "method": "Learned potentials made this structure. NEP89 quenched the two films, and PET-MAD relaxed them, and then, with every mass set to 25 u, melted the middle of the stack at 5000 K, held it at 3200 K for 4.5 ps, cooled it to 1400 K in 9 ps and then to 100 K, and relaxed it. r²SCAN in our DFT code at 500 eV (PAW, Γ point, dipole correction) then relaxed it for up to 12 steps, towards 0.12 eV/Å. Atoms tagged 0 stayed where the potentials put them, and those tagged 2 moved as one body. The undoped stacks' and crystalline oxides' values were calculated beforehand in our DFT code, with the same PAW files. A threshold shift is the vacuum step of a blank, which is the same stack with a layer of HfO₂, less this stack's. The learned potential is poor for open 4f shells, so it melted Y in place of Dy, and only the DFT relaxation tells the two apart. There Dy is trivalent, with its 4f electrons held in the core, so their levels are left out of the gap. The blank's layer has as many cations as this one. What HSE06 adds to the blank is taken from a blank with eight. No cell was tested for whether bonds still join the silica to the hafnia.", "check_against_measurements": "At this dose the method failed its check. With La, Al and Y, mean shifts from the blank were 0.165 V off, where predicting no shift gives 0.166, though the three came out in the measured order. From the stack with no layer, which wasn't the check's zero, they were 0.05 V off. The measured values were interpolated or scaled from other doses, and the other elements and quantities are unchecked at this one. Measured with Al alone, in other stacks: +40 mV for each 10¹⁴/cm² (Suarez-Segovia et al., IEEE Electron Device Letters), and +0.12 V for 0.56 nm of its oxide (Zheng et al., IEEE Transactions on Electron Devices, 2022). Measured with Dy alone, in other stacks: about −0.25 V from a 1 nm cap, of which an unknown share reached the interface (Van Elshocht et al., Journal of Vacuum Science and Technology B 27, 209, 2009).", "limits": "There is no silicon channel, gate metal or fixed charge, and the layer was put at the interface by hand. The potentials have no explicit long-range electrostatics. PET-MAD's energies favour large dipoles more than r²SCAN's do, so it probably exaggerates differences between layers. The slab's free faces can set its gap. The melt's height is fixed by an assumed volume for each oxide, which the added thickness mostly repeats.", "note": "This is one small glass. Its step scatters from glass to glass by 0.6 to 1.2 V, depending on the layer, so only the mean of many is a prediction. A state's shares are as our DFT code divides it among the atoms, and another division would give other shares.", "caution": "Some of these results are doubtful; see the notes after them.", "zero_of_the_shifts": "The blank only adds HfO₂ to HfO₂, which should shift nothing, yet its vacuum step lies 0.21 ± 0.05 V from that of the stack with no layer, for an unknown cause. So the zero of these shifts is unsure by about that much, and those from the blank were mostly more negative than the measured ones. This layer's mean shift is negative from the blank and positive from the stack with no layer, so the calculation doesn't show which way it moves a threshold.", "threshold_shift_of_all_cells_V": {"mean": -0.112, "standard_error": 0.088, "cells": 124, "mean_from_the_stack_with_no_layer": 0.103}, "r2SCAN": {"vacuum_step_hafnia_less_silica_eV": -1.64, "slab_gap_eV": 4.221, "highest_filled_state_shares": {"O": 0.95, "Si": 0.02, "Hf": 0.02, "Al": 0.0, "Dy": 0.01}, "lowest_empty_state_shares": {"O": 0.4, "Si": 0.0, "Hf": 0.6, "Al": 0.0, "Dy": 0.0}, "threshold_shift_V": -0.44, "largest_force_left_eV_per_angstrom": 0.44, "dopants": {"Al": {"effective_coordination_number": 3.97, "oxygen_bond_angstrom": 1.767, "share_of_its_oxygens_on_Si": 0.38, "share_of_its_oxygens_on_Hf": 0.75}, "Dy": {"effective_coordination_number": 3.73, "oxygen_bond_angstrom": 2.193, "share_of_its_oxygens_on_Si": 0.67, "share_of_its_oxygens_on_Hf": 0.44}}, "Si_O_Si_bridges": 41, "oxygens_on_one_Si": 14, "O_O_bonds": 0}, "structure_from_the_learned_potentials": {"cell_angstrom": [10.5, 10.5, 28.0], "elements": "O O O O O Si O Si O O O O Si O Si O Si O Si O O O O Si O Si Si Si O Si O O O Si O Si Si O Si Si O O Si O O Si O Si O O O O O O O Si Si O O O O Si O O O O O O Si O O Si O Hf O O O O Hf Hf O O Hf O O Hf O O Hf O Hf O O O O O Hf O Hf O O O O O O O Hf O O O Hf Hf Hf O O Hf O Hf Hf O O O Hf Hf Hf O O O O O O Hf Hf Hf O O Hf O O O O O O Hf Al Al O O O O Dy O Dy O", "tags": "0001011101010110011000000001011011100000001011011100110001011111101111011222212112112211212122221211222212212112211212122211112221121112111112121111111111", "positions_angstrom": [[1.98, 3.914, 8.102], [7.871, 2.614, 8.22], [5.545, 5.747, 6.724], [4.67, 7.58, 10.16], [4.013, 0.08, 6.144], [5.17, 9.887, 14.541], [3.425, 4.763, 10.605], [10.341, 0.727, 14.428], [9.98, 6.447, 5.342], [9.982, 1.373, 12.956], [4.756, 4.007, 8.492], [5.34, 5.487, 14.572], [0.583, 4.335, 8.832], [6.538, 9.316, 10.515], [3.309, 8.041, 10.899], [0.914, 9.46, 9.082], [7.845, 2.907, 6.605], [9.082, 1.256, 15.322], [2.036, 0.027, 9.659], [8.814, 4.104, 6.084], [8.344, 1.584, 5.77], [6.611, 7.559, 8.401], [1.002, 4.284, 5.688], [5.262, 9.753, 6.76], [1.362, 9.98, 6.568], [8.335, 0.04, 6.292], [10.143, 5.045, 6.183], [8.608, 1.166, 12.067], [5.351, 8.254, 6.137], [1.231, 5.61, 14.128], [3.201, 7.42, 17.029], [2.798, 0.661, 8.396], [7.626, 2.409, 12.565], [6.72, 9.273, 12.136], [2.748, 0.334, 12.688], [9.176, 7.733, 5.981], [5.084, 4.227, 6.922], [10.095, 8.07, 7.278], [2.203, 3.553, 6.514], [0.196, 9.522, 7.633], [6.27, 3.27, 6.354], [4.989, 9.603, 8.347], [2.869, 1.708, 11.764], [9.394, 0.018, 7.547], [8.785, 1.34, 10.469], [4.505, 3.672, 10.112], [2.123, 1.965, 6.209], [2.08, 5.501, 11.064], [6.895, 7.777, 12.686], [8.697, 6.885, 14.968], [6.756, 10.362, 6.631], [8.835, 9.25, 5.363], [2.128, 7.02, 10.502], [5.507, 10.029, 12.938], [10.26, 2.956, 9.005], [2.582, 0.539, 6.796], [6.294, 7.138, 6.854], [3.05, 9.538, 10.407], [7.734, 7.048, 6.173], [5.832, 3.934, 11.041], [8.336, 3.899, 10.531], [7.27, 3.884, 11.767], [0.012, 9.586, 14.231], [1.948, 5.44, 12.667], [1.654, 1.235, 10.684], [10.331, 5.324, 7.785], [3.996, 2.185, 10.59], [0.79, 4.889, 10.317], [8.788, 2.683, 9.546], [2.984, 2.858, 12.878], [3.7, 4.014, 6.106], [5.714, 8.536, 9.363], [8.816, 7.542, 18.973], [1.773, 7.375, 21.13], [5.27, 0.692, 22.658], [0.022, 1.006, 20.831], [5.269, 3.499, 22.595], [5.152, 2.228, 19.002], [8.773, 2.125, 21.125], [5.103, 1.126, 17.225], [8.415, 9.973, 18.178], [1.77, 0.692, 22.653], [1.766, 1.498, 17.068], [7.019, 2.0, 17.194], [5.274, 8.752, 22.604], [5.274, 7.376, 21.134], [5.36, 0.828, 15.27], [0.274, 5.69, 17.278], [3.523, 10.041, 22.229], [7.921, 4.493, 16.426], [0.024, 10.043, 22.227], [2.28, 5.156, 15.276], [3.522, 1.007, 20.837], [8.773, 5.94, 22.655], [5.268, 5.939, 22.657], [7.026, 8.784, 20.652], [8.798, 6.241, 17.095], [0.022, 6.259, 20.835], [2.256, 9.24, 13.644], [5.21, 7.595, 19.086], [1.771, 5.939, 22.651], [3.522, 6.259, 20.835], [1.769, 3.499, 22.59], [7.022, 6.26, 20.842], [3.16, 0.131, 17.644], [3.516, 3.529, 20.64], [0.02, 4.788, 22.22], [1.824, 2.482, 18.931], [0.022, 8.779, 20.649], [0.027, 2.752, 17.052], [8.958, 1.242, 17.397], [3.518, 4.789, 22.221], [5.271, 2.125, 21.128], [7.054, 7.201, 17.013], [5.43, 4.72, 18.264], [7.024, 10.042, 22.233], [5.509, 9.814, 17.917], [1.771, 2.124, 21.122], [6.936, 8.491, 18.468], [1.776, 8.75, 22.599], [8.771, 3.501, 22.594], [0.017, 3.53, 20.637], [0.203, 4.03, 18.57], [3.751, 3.782, 18.581], [10.301, 8.931, 18.506], [0.327, 0.219, 17.761], [7.02, 3.533, 20.642], [7.022, 1.01, 20.844], [8.774, 8.751, 22.607], [1.608, 7.84, 18.889], [3.633, 9.453, 14.928], [7.02, 4.79, 22.226], [7.146, 3.726, 18.381], [3.664, 8.715, 18.37], [8.83, 2.376, 19.03], [8.777, 0.693, 22.655], [6.682, 6.899, 14.467], [2.174, 5.028, 18.583], [7.538, 4.859, 13.006], [8.79, 4.902, 18.735], [10.147, 8.104, 16.712], [3.531, 8.783, 20.648], [10.397, 4.732, 14.209], [8.774, 7.378, 21.135], [1.858, 6.454, 17.56], [10.062, 7.998, 14.96], [8.049, 10.204, 12.415], [1.001, 7.267, 14.254], [3.597, 2.702, 16.757], [1.256, 1.114, 15.117], [8.654, 3.676, 14.519], [6.08, 8.689, 15.102], [3.857, 3.968, 14.532], [3.301, 8.046, 12.511]]}, "structure_after_r2SCAN": {"cell_angstrom": [10.5, 10.5, 28.0], "elements": "O O O O O Si O Si O O O O Si O Si O Si O Si O O O O Si O Si Si Si O Si O O O Si O Si Si O Si Si O O Si O O Si O Si O O O O O O O Si Si O O O O Si O O O O O O Si O O Si O Hf O O O O Hf Hf O O Hf O O Hf O O Hf O Hf O O O O O Hf O Hf O O O O O O O Hf O O O Hf Hf Hf O O Hf O Hf Hf O O O Hf Hf Hf O O O O O O Hf Hf Hf O O Hf O O O O O O Hf Al Al O O O O Dy O Dy O", "tags": "0001011101010110011000000001011011100000001011011100110001011111101111011222212112112211212122221211222212212112211212122211112221121112111112121111111111", "positions_angstrom": [[1.98, 3.914, 8.102], [7.871, 2.614, 8.22], [5.545, 5.747, 6.724], [4.739, 7.658, 10.227], [4.013, 0.08, 6.144], [5.23, 10.193, 14.32], [3.47, 4.786, 10.565], [10.375, 0.888, 14.222], [9.98, 6.447, 5.342], [10.036, 1.49, 12.745], [4.756, 4.007, 8.492], [5.225, 5.728, 14.43], [0.583, 4.335, 8.832], [6.654, 9.402, 10.409], [3.357, 8.099, 10.932], [0.914, 9.46, 9.082], [7.845, 2.907, 6.605], [9.095, 1.404, 15.093], [2.027, 0.03, 9.646], [8.814, 4.104, 6.084], [8.344, 1.584, 5.77], [6.611, 7.559, 8.401], [1.002, 4.284, 5.688], [5.262, 9.753, 6.76], [1.362, 9.98, 6.568], [8.335, 0.04, 6.292], [10.143, 5.045, 6.183], [8.602, 1.221, 11.995], [5.351, 8.254, 6.137], [1.156, 5.769, 13.917], [2.97, 7.733, 16.639], [2.798, 0.661, 8.396], [7.631, 2.453, 12.518], [6.743, 9.378, 12.032], [2.754, 0.407, 12.617], [9.176, 7.733, 5.981], [5.084, 4.227, 6.922], [10.095, 8.07, 7.278], [2.203, 3.553, 6.514], [0.196, 9.522, 7.633], [6.27, 3.27, 6.354], [4.989, 9.603, 8.347], [2.838, 1.754, 11.677], [9.394, 0.018, 7.547], [8.722, 1.346, 10.397], [4.514, 3.662, 10.08], [2.123, 1.965, 6.209], [2.141, 5.538, 10.994], [6.825, 7.882, 12.594], [8.661, 7.066, 14.728], [6.756, 10.362, 6.631], [8.835, 9.25, 5.363], [2.195, 7.065, 10.488], [5.504, 10.22, 12.702], [10.26, 2.956, 9.005], [2.582, 0.539, 6.796], [6.294, 7.138, 6.854], [3.055, 9.575, 10.41], [7.734, 7.048, 6.173], [5.823, 3.914, 11.018], [8.339, 3.939, 10.49], [7.266, 3.913, 11.715], [0.076, 9.757, 14.046], [2.078, 5.498, 12.619], [1.622, 1.265, 10.625], [10.331, 5.324, 7.785], [3.99, 2.182, 10.531], [0.824, 4.924, 10.304], [8.781, 2.707, 9.526], [2.902, 2.944, 12.742], [3.7, 4.014, 6.106], [5.759, 8.57, 9.353], [8.756, 7.849, 18.673], [1.707, 7.734, 20.831], [5.204, 1.051, 22.358], [-0.044, 1.365, 20.532], [5.203, 3.858, 22.296], [5.124, 2.528, 18.692], [8.707, 2.484, 20.826], [5.059, 1.415, 16.92], [8.338, 10.263, 17.931], [1.704, 1.052, 22.353], [1.716, 1.784, 16.833], [6.992, 2.303, 16.877], [5.208, 9.111, 22.304], [5.208, 7.735, 20.835], [5.349, 1.193, 14.952], [0.213, 5.95, 16.907], [3.457, 10.4, 21.93], [7.836, 4.809, 16.203], [-0.042, 10.402, 21.928], [2.195, 5.401, 15.148], [3.456, 1.366, 20.538], [8.707, 6.299, 22.356], [5.202, 6.298, 22.358], [6.96, 9.143, 20.353], [8.762, 6.566, 16.887], [-0.044, 6.618, 20.536], [2.305, 9.361, 13.631], [5.107, 7.921, 18.766], [1.705, 6.298, 22.351], [3.456, 6.618, 20.536], [1.703, 3.858, 22.291], [6.956, 6.619, 20.543], [3.116, 0.435, 17.372], [3.45, 3.888, 20.341], [-0.046, 5.147, 21.92], [1.753, 2.808, 18.654], [-0.044, 9.138, 20.35], [-0.029, 3.057, 16.739], [8.89, 1.478, 17.155], [3.452, 5.148, 21.922], [5.205, 2.484, 20.829], [6.963, 7.46, 16.712], [5.392, 5.031, 17.983], [6.958, 10.401, 21.934], [5.464, 10.124, 17.581], [1.705, 2.483, 20.822], [6.845, 8.806, 18.16], [1.71, 9.109, 22.3], [8.705, 3.86, 22.294], [-0.049, 3.889, 20.337], [0.15, 4.325, 18.257], [3.734, 4.077, 18.285], [10.32, 9.196, 18.224], [0.276, 0.513, 17.516], [6.954, 3.892, 20.343], [6.956, 1.369, 20.544], [8.708, 9.11, 22.308], [1.62, 8.392, 18.736], [3.742, 9.704, 14.823], [6.954, 5.149, 21.927], [7.106, 4.025, 18.072], [3.51, 8.97, 18.045], [8.786, 2.699, 18.729], [8.711, 1.052, 22.355], [6.608, 7.138, 14.437], [2.171, 5.306, 18.105], [7.493, 4.908, 12.935], [8.759, 5.214, 18.472], [10.066, 8.387, 16.429], [3.465, 9.142, 20.348], [10.386, 4.841, 13.96], [8.708, 7.738, 20.836], [1.931, 6.346, 16.699], [9.99, 8.197, 14.69], [8.089, 10.257, 12.402], [0.93, 7.402, 14.04], [3.537, 3.004, 16.457], [1.27, 1.323, 14.903], [8.622, 3.825, 14.431], [6.22, 9.068, 14.903], [3.821, 4.162, 14.269], [3.338, 8.117, 12.541]]}, "notes_on_the_results": {"known_limit": "Where our DFT code holds a lanthanide's 4f shell in the core, it uses pslibrary's PAW files with an added f projector. That projector was set by agreement with VASP, so a repeat in VASP isn't wholly independent. "}, "run_times": ["melt and quench of 2 cells with the learned potential PET-MAD, 64 runs (154 atoms): 1,965 to 4,939 s each on 4 vCPUs (AMD EPYC, Intel Xeon).", "r²SCAN relaxation in our DFT code, 126 runs (154 atoms): 100 to 594 s each on 16 vCPUs (AMD EPYC, Intel Xeon).", "HSE06 single point in our DFT code, 4 runs (154 atoms): 413 to 609 s each on 16 vCPUs (AMD EPYC)."]}